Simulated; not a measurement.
{"formula": "La2Ag5Zn5", "space_group": "Pmmm", "property": "plasma frequency and Fermi velocity", "method": {"name": "r²SCAN", "program": "The DFT code and BoltzTraP2 26.3.1", "known_error": "In our tests on 28 metals, its plasma frequencies missed the measured ones by 13% in the median and were mostly too high, most of all in the magnets Fe and FeSn, at 1.7 and 2.6 times the measured."}, "notes": ["BoltzTraP2 interpolated the bands from 2625 irreducible k-points. The sums over the Fermi surface are at 300 K, without spin–orbit coupling. The plasma frequency is Drude's, unscreened. All electrons are taken to have one mean free path λ, which isn't calculated. Correlations that make electrons heavier are left out."], "structure": {"cell": {"a": 4.509, "b": 5.407, "c": 9.605}, "sites": [["La", "1a", 0, 0, 0], ["La", "1g", 0, 0.5, 0.5], ["Ag", "1d", 0.5, 0, 0.5], ["Ag", "2q", 0, 0, 0.3234], ["Ag", "2r", 0, 0.5, 0.1677], ["Zn", "1f", 0.5, 0.5, 0], ["Zn", "4v", 0.5, 0.2508, 0.2463]], "relaxed_in": "r²SCAN", "starting_structure": "a calculated one from the Alexandria database"}, "values": {"plasma_frequency_eV": 4.52, "rms_fermi_velocity_1e5_m_per_s": 5.53, "resistivity_times_mean_free_path_1e-16_ohm_m2": 14.4, "lowest_plasma_frequency_eV": 4.23, "highest_plasma_frequency_eV": 4.97, "resistivity_times_mean_free_path_along_best_axis_1e-16_ohm_m2": 12.7, "resistivity_times_mean_free_path_along_worst_axis_1e-16_ohm_m2": 15.9}, "ground_state": {"method": "r²SCAN", "program": "dft", "energy_above_hull_meV_per_atom": 4, "magnetic_order": "none"}, "notes_on_the_results": {"notes": ["The plasma frequency is 4.97 eV along a, 4.31 along b and 4.23 along c, with a root mean square of 4.52. On their own k-mesh, these sums have 0.50 states per eV and atom at the Fermi level.", "The resistivity times λ is 12.7 × 10⁻¹⁶ Ω m² along a, 14.8 along b and 15.9 along c, with a harmonic mean of 14.4."]}, "run_times": {"this_property": ["r²SCAN single point with band energies, 11 runs (12 atoms, 180 k-points): from 11 s (bands at 69 k-points) to 41 s (bands at 875 k-points) on 16 vCPUs (AMD EPYC), summing to 4.8 min.", "BoltzTraP2, band interpolation and Boltzmann transport, 5 runs (12 atoms, 8 bands): from 6 s (69 irreducible k-points) to 46 s (2,625 irreducible k-points) on 4 vCPUs, summing to 77 s.", "Together these used 83 vCPU-minutes."]}}